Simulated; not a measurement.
{"formula": "Cs3Pr2HoSe6", "space_group": "C2/m", "property": "orbital make-up of the electronic states", "method": {"name": "r²SCAN+rVV10, with Löwdin's projections of the states", "program": "our DFT code", "known_error": "In our tests on 61 crystals, our DFT code and VASP agreed within 0.05 eV on a centre and 1 point on a share nine times in ten, but another choice of orbitals often changes a share by 10 to 60% of itself, and typically moves a centre by 0.1 eV, or by 0.3 for an early metal's d and 0.7 for a metal's p."}, "notes": ["Our DFT code projects the states on free atoms' orbitals, made orthogonal by Löwdin's method, and our own script averages over energy, so counts and shares are approximate.", "A shell's centre is the mean energy of the middle 80% of its filled states, over all its element's atoms, and its marks are the means around their 10% and 90% points. Its count includes its share of the bonds, so a formally empty shell has one too.", "Energies are from the valence-band top, and states are counted down to −17 eV. A shell may have gaps between its marks, so its centre is a mean and needn't be a level. Weight in a distant band can pull a mark far out, and the centre too.", "The shares of the highest filled and the lowest empty state are means over any states that are degenerate with them. Those within 0.3 eV can differ, since a flatter band nearby can outweigh that state.", "The rest of the states lies in shells that aren't named, such as most elements' outer s, or in no orbital, as between the atoms. Most metals' empty p shells aren't projected on, so their neighbours' counts and shares take in part of that weight.", "The empty d shell of Cs isn't projected on, so the other atoms' shares take in part of that weight.", "The d shells of Pr and Ho are wide enough to take in part of the neighbours' states, so their weight in the filled states can be too high.", "These states are calculated without spin–orbit coupling, which would split Cs 5p and Se 4p.", "The remaining notes are on the crystal's structure and ground state.", "Pr and Ho are calculated as trivalent, with their 4f electrons held in the core, so those moments and levels are left out. Their PAW files are pslibrary's, regenerated with an added f projector that was set by agreement with VASP.", "The gap in r²SCAN+rVV10 is usually too narrow, but the 4f levels that are left out, above all Pr's and Tb's, can really lie inside a wide gap, and make the real one narrower still."], "values": {"filled_shells": {"Cs 5p": {"electrons_per_atom": 6.0, "centre_eV": -8.14, "lower_mark_eV": -8.6, "upper_mark_eV": -7.9}, "Pr 5d": {"electrons_per_atom": 1.8, "centre_eV": null, "lower_mark_eV": null, "upper_mark_eV": -1.0}, "Ho 5d": {"electrons_per_atom": 1.8, "centre_eV": null, "lower_mark_eV": null, "upper_mark_eV": -1.0}, "Se 4p": {"electrons_per_atom": 4.9, "centre_eV": -1.34, "lower_mark_eV": -2.4, "upper_mark_eV": -0.5}}, "shares_within_0.3_eV_of_the_valence_band_top_percent": {"Se 4p": 94, "Pr 5d": 2, "Ho 5d": 1, "the rest": 3}, "shares_within_0.3_eV_of_the_conduction_band_bottom_percent": {"Pr 5d": 53, "Ho 5d": 16, "Se 4p": 7, "the rest": 25}, "shares_of_the_highest_filled_state_percent": {"Se 4p": 98, "the rest": 2}, "shares_of_the_lowest_empty_state_percent": {"Pr 5d": 52, "Ho 5d": 16, "Se 4p": 5, "the rest": 27}}, "structure": {"cell": {"a": 7.48, "b": 12.955, "c": 8.702, "beta": 106.66}, "sites": [["Cs", "2a", 0, 0, 0], ["Cs", "4g", 0, 0.3305, 0], ["Pr", "4h", 0, 0.1664, 0.5], ["Ho", "2d", 0, 0.5, 0.5], ["Se", "4i", 0.2422, 0, 0.6917], ["Se", "8j", 0.2244, 0.3391, 0.6905]], "relaxed_in": "r²SCAN+rVV10", "starting_structure": "a calculated one from the Alexandria database"}, "ground_state": {"method": "r²SCAN+rVV10", "program": "our DFT code", "energy_above_hull_meV_per_atom": 7, "magnetic_order_without_4f_moments": "none"}, "notes_on_the_results": {"notes": ["Part of Pr 5d lies far down, among the s bands, which pull its lower mark down to −9.7 eV, and can pull its centre too, which comes out at −2.29 eV, so neither is given as a value.", "Part of Ho 5d lies far down, among the s bands, which pull its lower mark down to −10.7 eV, and can pull its centre too, which comes out at −2.45 eV, so neither is given as a value.", "The highest energy at which Cs 5p holds most of the states is −7.83 eV, and the next band begins 4.90 eV above that."]}, "run_times": {"this_property": ["Our DFT code, r²SCAN+rVV10 single point with density of states (12 atoms, 48 k-points, 567-point k-mesh for the density of states): 67 s on 16 vCPUs (Intel Xeon)."]}}